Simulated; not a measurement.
{"formula": "RbTl2USe4", "space_group": "P2/m", "property": "refractive index and optical absorption", "method": {"name": "r²SCAN+rVV10 by independent particles, moved to HSE06's gap, without excitons, local fields, phonons or spin–orbit coupling", "program": "dft", "known_error": "We have no test on magnets, and in our tests on 54 other crystals with direct gaps over 1.2 eV, it missed the refractive index measured below the gap by 3% on average."}, "notes": ["Spin–orbit coupling, which is left out, splits a partly filled f shell, and may change the gap and this spectrum markedly.", "The onsets share the error of HSE06's gap. We have no test on such magnets, and in our tests on four magnetic dioxides of actinides HSE06 missed the measured gap by 0.3 eV on average.", "The remaining notes are on the crystal's structure and ground state.", "A partly filled 5f shell has several states in r²SCAN, and a calculation can end in one that is up to 0.1 eV per atom above the lowest, with another gap and another ranking of the magnetic orders.", "The ground state's moments on uranium are the spins alone, without the orbital moments that spin–orbit coupling brings. The real moments on uranium, and their order, may be quite different, or they may vanish.", "r²SCAN puts the filled 5f levels of uranium too high and the empty ones too low, so the real gap may be much wider than r²SCAN's.", "The ground state's two gaps alone don't show whether spin–orbit coupling has inverted the bands.", "With spin–orbit coupling a gap in r²SCAN+rVV10 is usually too narrow, unless the bands are inverted, so it needn't be nearer the real one than the gap without.", "r²SCAN+rVV10 can choose the wrong magnetic order, or give one to a crystal that really has none."], "caution": "Some of these results are doubtful; see the notes after them.", "structure": {"cell": {"a": 7.83, "b": 4.29, "c": 7.993, "beta": 108.74}, "sites": [["Rb", "1a", 0, 0, 0], ["Tl", "1e", 0.5, 0.5, 0], ["Tl", "1g", 0.5, 0, 0.5], ["U", "1f", 0, 0.5, 0.5], ["Se", "2m", 0.212, 0, 0.7018], ["Se", "2n", 0.2181, 0.5, 0.3031]], "relaxed_in": "r²SCAN+rVV10", "starting_structure": "a calculated one from the Alexandria database"}, "values": {"refractive_index_at_long_wavelengths": 2.84, "electronic_permittivity": 8.06, "refractive_index_at_589_nm": 3.12, "refractive_index_at_589_nm_by_polarisation": {"perpendicular to the ab plane": 2.84, "along b": 3.15, "along a": 3.37}, "birefringence_at_long_wavelengths": 0.559, "birefringence_at_589_nm": 0.53, "abbe_number": null, "onset_of_direct_absorption_at_1_per_μm_eV": 1.2, "onset_above_band_gap_eV": 0.12, "onset_of_direct_absorption_at_10_per_μm_eV": 1.43, "direct_absorption_at_589_nm_per_μm": 10, "efficiency_of_an_ideal_solar_cell_0.5_μm_thick_by_direct_absorption_percent": 29.0}, "ground_state": {"method": "r²SCAN+rVV10", "program": "dft", "energy_above_hull_meV_per_atom": 66, "magnetic_order": "antiferromagnetic"}, "notes_on_the_results": {"notes": ["Every transition is moved up by 0.59 eV, which makes the least direct gap 1.18 eV, as in HSE06. The band gap in HSE06 is 1.08 eV, and without phonons nothing is absorbed between the two.", "The transition across r²SCAN+rVV10's least direct gap is forbidden or nearly so: its Kane energy 2|p|²/m is under 0.01 eV. The first transition at that point whose mean Kane energy is 1 eV or more lies 2.33 eV higher.", "The polarisations' onsets lie close together: their spread, from where one reaches 1 per μm to where all do, is 0.05 eV.", "Up to 8 eV, the mean ε₂, smoothed by 0.1 eV, has peaks of 3.2 at 1.4 eV, 5.9 at 2.8 eV and 11 at 4.4 eV.", "Light of 589 nm lies above the direct gap, so the index there is the real part of a complex one, which we haven't tested and which can change fast with the wavelength. The mean index rises by 0.1736 from 656 to 486 nm, for an Abbe number of 12.2, which doesn't count, since the crystal absorbs at or near those wavelengths.", "Sunlight (AM1.5G) offers 44.5 mA/cm² above the band gap of 1.08 eV, of which a film 500 nm thick on a mirror, with no reflection at its front, absorbs 40.0 by direct transitions. With only the radiative loss of a perfect absorber with that gap, a film's efficiency would be 29.0%. That is as uncertain as the absorption near the edge.", "The shift exceeds the gap that it corrects, so the strength of the absorption near the edge is uncertain. Where that absorption is strong, the index is uncertain too, even at long wavelengths. In a magnet one shift for all transitions is crude, and those within an ion's own shell, which colour many such crystals, are missing. With Tl and uranium, spin–orbit coupling could lower the edge by anything from almost nothing to about 1.2 eV, and no value from this spectrum is corrected for that. If p, d or f levels of Tl and uranium form a band edge, spin–orbit coupling mixes them, which can brighten a weak or forbidden transition, though not one that parity forbids. r²SCAN+rVV10 misplaces the f levels of uranium, so the transitions from or to them are unreliable."]}, "run_times": {"this_property": ["HSE06 single point with band energies (16 atoms, 18 k-points, bands at 6 k-points, spin-polarised): 14 min on 16 vCPUs (Intel Xeon).", "PBEsol+U single point, 2 runs (16 atoms, 6 k-points, spin-polarised): 28 to 40 s each on 4 vCPUs (Intel Xeon).", "PBEsol+U search for the lowest filling of the orbitals (16 atoms, 6 k-points, spin-polarised, light settings): 9.7 min on 4 vCPUs (Intel Xeon).", "HSE06 single point with band energies, with its SCF unconverged, 2 runs (16 atoms, 18 k-points, bands at 6 k-points, spin-polarised): 2.4 to 6.4 min each on 32 vCPUs (Intel Xeon).", "r²SCAN+rVV10 single point with independent-particle optics, 2 runs (16 atoms, 192 k-points, spin-polarised): 2.8 min (1 k-point for the optics, 50 empty bands) and 61 min (113 empty bands, k·p interpolation between the k-points) on 16 vCPUs (Intel Xeon).", "Together these used 26 vCPU-hours."]}}